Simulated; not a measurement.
{"formula": "ScPd4Ga2Al", "space_group": "R-3m", "property": "optical response and colour of a metal", "method": {"name": "r²SCAN", "program": "dft", "known_error": "In our tests on 21 metals, its reflectance near 633 nm missed the measured one by 4 percentage points in the median, but by 19 to 28 in copper, TiN and AuAl₂, and in an earlier test by 38 in VN."}, "notes": ["The spectrum is that of independent particles, without local fields or spin–orbit coupling. The free electrons' damping isn't calculated, but taken as 0.1 eV. The transitions between bands are smeared by 0.1 eV, and their lifetimes, which would smooth peaks and dips, are left out.", "A reflectance is a flat surface's at normal incidence, and the colour is that of its mirror reflection in daylight. They and ε are means over polarisations. The film is free-standing and has that mean ε, and the sunlight is AM1.5G. The sphere is far smaller than the wavelength, and a value for a range is a mean over photon energy.", "The lowest plasmon is taken as the first energy at which ε₁ rises through zero with an ε₂ under 2, or under 5 if that zero is sharp. The strongest peak of energy loss can lie far higher. Over 8 eV ε₁ often grazes zero, so the plasmon can be many eV wide, and another zero could have counted. Its energy hasn't been tested against measurement."], "values": {"unscreened_plasma_energy_of_free_electrons_eV": 5.91, "least_unscreened_plasma_energy_over_polarisations_eV": 5.41, "polarisation_of_plasmon_and_onset": "across c", "lowest_plasmon_eV": 14.11, "interband_onset_eV": null, "reflectance_percent": {"450 nm": 44, "550 nm": 48, "633 nm": 46, "650 nm": 47}, "permittivity_at_633_nm": {"ε1": -1.8, "ε2": 12}, "interband_ε2": {"0.5 eV": 73, "0.75 eV": 25, "1 eV": 14, "1.25 eV": 12, "1.5 eV": 13, "2 eV": 12, "3 eV": 9.7, "5 eV": 7.1}, "plasmonic_quality_−ε1/ε2_at_633_nm": 0.15, "colour_CIELAB": {"L*": 75, "a*": -3, "b*": 4, "C*": 5}, "sunlight_absorbed_by_an_opaque_piece_percent": 38, "daylight_through_a_10_nm_film_percent": 35, "width_of_hyperbolic_range_eV": 0.0, "absorption_of_a_small_sphere_in_water_um2_per_um3": {"400 to 700 nm": 22, "700 to 1350 nm": 7.2}, "mean_interband_ε2_from_800_to_2500_nm": 22}, "structure": {"cell": {"a": 4.405, "c": 21.661}, "sites": [["Sc", "3a", 0, 0, 0], ["Pd", "6c", 0, 0, 0.1295], ["Pd", "6c", 0, 0, 0.3839], ["Ga", "6c", 0, 0, 0.2529], ["Al", "3b", 0, 0, 0.5]], "relaxed_in": "r²SCAN", "starting_structure": "a calculated one from the Alexandria database"}, "ground_state": {"method": "r²SCAN", "program": "dft", "energy_above_hull_meV_per_atom": 43, "magnetic_order": "none"}, "notes_on_the_results": {"notes": ["The free electrons' plasma energy is 5.91 eV (6.1 across c and 5.4 along c). The plasmon is given for light polarised across c, where the crystal conducts best. That polarisation's ε₁ first rises through zero at 1.96 eV, but with an ε₂ of 9.0 that is too damped to count as a plasmon. The lowest zero that is sharp, or has little loss, is the plasmon at 14.11 eV.", "For light polarised across c, the ε₂ of the transitions between bands is already over 1 at 0.3 eV, the lowest energy that is looked at, so no onset is given. A clear window, in which it stays under 1 just above the plasmon, is looked for only where the plasmon lies under 5 eV.", "At 633 nm, by axis, ε is 0.00 + 9.0i across c and −5.3 + 18i along c. Depending on the polarisation, it reflects 40% across c and 58% along c, a contrast of 18 points.", "Between 0.5 and 5 eV, a small sphere of it in water absorbs with its most prominent peak at 1.80 eV, where its cross-section for each volume is 21 μm² per μm³ and ε is −3.6 + 7.2i for the polarisation that absorbs most. By 5 eV that cross-section has risen further, to 60. The sphere's plasmon needs ε₁ near −3.5 and a small ε₂.", "From 1.96 eV to 3.03 eV, ε₁ is negative for one polarisation and positive for another, and that is the widest of several such stretches. But to count as hyperbolic it has to be larger in size than ε₂ in both, and no such range is 0.05 eV wide. Within that stretch it comes nearest at 2.64 eV, where ε is 1.6 + 11i across c and −4.6 + 8.7i along c."]}, "run_times": {"this_property": ["r²SCAN single point with independent-particle optics (8 atoms, 500 k-points, 121 bands, k·p interpolation between the k-points): 80 s on 4 vCPUs (AMD EPYC)."]}}